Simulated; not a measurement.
{"formula": "MnSn2O6", "space_group": "P4_2/mnm", "property": "orbital make-up of the electronic states", "method": {"name": "r²SCAN+U (U = 1.7 eV on Mn), with Löwdin's projections of the states", "program": "our DFT code", "known_error": "In our tests on eleven compounds of Cr to Ni, VASP's U, which acts on other orbitals than our DFT code's, gave the d states 1 to 9 points more of the valence edge, in one made the lowest empty state another band's, and moved the d states' centre up by up to 0.4 eV and the anion's p down by up to 0.6 in the five where those were compared, while another choice of orbitals often changes a share by 10 to 60% of itself."}, "notes": ["Our DFT code projects the states on free atoms' orbitals, made orthogonal by Löwdin's method, and our own script averages over energy, so counts and shares are approximate.", "A shell's centre is the mean energy of the middle 80% of its filled states, over all its element's atoms, and its marks are the means around their 10% and 90% points. Its count includes its share of the bonds, so a formally empty shell has one too.", "What a shell has below the lowest energy that is counted, as in the 2s bands of N, O and F, is left out, so its count can be short.", "Energies are from the valence-band top, and states are counted down to −12 eV, or −17 for Sn 5s. A shell may have gaps between its marks, so its centre is a mean and needn't be a level. Weight in a distant band can pull a mark far out, and the centre too.", "The U lowers the filled states of the shell that it acts on and raises the empty ones, so these figures depend on its size.", "The shares of the highest filled and the lowest empty state are means over any states that are degenerate with them. Those within 0.3 eV can differ, since a flatter band nearby can outweigh that state.", "The rest of the states lies in shells that aren't named, such as most elements' outer s, or in no orbital, as between the atoms. Most metals' empty p shells aren't projected on, so their neighbours' counts and shares take in part of that weight.", "These states are calculated without spin–orbit coupling, which would split Sn 5p.", "The remaining notes are on the crystal's structure and ground state.", "In our tests on oxides, the gap in r²SCAN with a U missed measured ones by 0.5 eV on average, and was about as often too wide as too narrow.", "r²SCAN+U can choose the wrong magnetic order, or give one to a crystal that really has none."], "structure": {"cell": {"a": 4.641, "c": 9.306}, "sites": [["Mn", "2a", 0, 0, 0], ["Sn", "4e", 0, 0, 0.3339], ["O", "4f", 0.2928, 0.2928, 0], ["O", "8j", 0.3123, 0.3123, 0.3425]], "relaxed_in": "r²SCAN+U (U = 1.7 eV on Mn)", "starting_structure": "a calculated one from the Alexandria database"}, "values": {"filled_shells": {"Mn 3d": {"electrons_per_atom": 4.7, "centre_eV": -4.23, "lower_mark_eV": -6.0, "upper_mark_eV": -1.8}, "Sn 5s": {"electrons_per_atom": 0.6, "centre_eV": -6.84, "lower_mark_eV": -7.8, "upper_mark_eV": -4.1}, "Sn 5p": {"electrons_per_atom": 0.8, "centre_eV": -4.26, "lower_mark_eV": -6.1, "upper_mark_eV": -2.2}, "O 2p": {"electrons_per_atom": 5.0, "centre_eV": -2.82, "lower_mark_eV": -6.0, "upper_mark_eV": -0.8}}, "shares_within_0.3_eV_of_the_valence_band_top_percent": {"O 2p": 99, "the rest": 1}, "shares_within_0.3_eV_of_the_conduction_band_bottom_percent": {"Mn 3d": 53, "O 2p": 27, "Sn 5s": 5, "Sn 5p": 2, "the rest": 12}, "shares_of_the_highest_filled_state_percent": {"O 2p": 100}, "shares_of_the_lowest_empty_state_percent": {"Mn 3d": 55, "O 2p": 23, "Sn 5s": 7, "Sn 5p": 2, "the rest": 14}, "other_spins_edge_below_the_valence_band_top_eV": 0.11, "other_spins_edge_above_the_conduction_band_bottom_eV": 1.01, "top_and_bottom_have_opposite_spins": true}, "ground_state": {"method": "r²SCAN+U", "program": "our DFT code", "energy_above_hull_meV_per_atom": 40, "magnetic_order": "ferromagnetic"}, "run_times": {"this_property": ["Our DFT code, r²SCAN+U single point with density of states (18 atoms, 108 k-points, 864-point k-mesh for the density of states, spin-polarised): 29 s on 16 vCPUs (AMD EPYC)."]}}